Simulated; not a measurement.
{"formula": "Hf2ZnGe", "space_group": "P2_1/m", "property": "Bader charges", "method": {"name": "r²SCAN, with Bader's analysis of the density", "program": "our DFT code", "known_error": "In our tests on over 100 crystals, our DFT code's and VASP's mean charges of an element differed by 0.01 e in the median, and by about 0.3 e at most, in perchlorates, where our DFT code's match a calculation with all the electrons."}, "notes": ["A Bader charge is not an oxidation state: in a salt it's usually smaller, and in an alloy it also counts how the atoms share the space.", "Our own script averages the atoms' charges, and gives any maximum of the density on a bond between two like atoms of a non-metal or metalloid to those atoms.", "Electrons between the atoms, as in an electride, count as an atom's unless the density has a maximum there.", "The values leave out spin–orbit coupling."], "structure": {"cell": {"a": 5.364, "b": 3.745, "c": 7.674, "beta": 109.94}, "sites": [["Hf", "2e", 0.2162, 0.25, 0.4268], ["Hf", "2e", 0.7185, 0.25, 0.9287], ["Zn", "2e", 0.6259, 0.25, 0.291], ["Ge", "2e", 0.1317, 0.25, 0.7913]], "relaxed_in": "r²SCAN", "starting_structure": "a calculated one from the Alexandria database"}, "values": {"mean_charges_e": {"Hf": 1.4, "Zn": -1.18, "Ge": -1.62}, "mean_basin_volumes_Å3": {"Hf": 15.8, "Zn": 18.7, "Ge": 22.2}}, "ground_state": {"method": "r²SCAN", "program": "our DFT code", "energy_above_hull_meV_per_atom": 30, "magnetic_order": "none"}, "run_times": {"this_property": ["Our DFT code, r²SCAN single point with Bader charges (8 atoms, 630 k-points): 24 s on 16 vCPUs (AMD EPYC)."]}}